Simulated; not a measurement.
{"formula": "Cs3Rb2IrO6", "space_group": "C2/m", "property": "a calculation that gave no result", "of": {"calculation": "magnetocrystalline anisotropy", "settings": {"functional": "r2SCAN", "self-consistent": false}}, "method": {"name": "magnetocrystalline anisotropy, for the crystal as relaxed in r²SCAN", "program": "dft"}, "notes": ["The remaining notes are on the crystal's structure and ground state.", "Without a U, r²SCAN can turn an insulating oxide or halide with moments into a metal.", "The magnetic orders were compared without spin–orbit coupling, which is strong on Ir, and can change which is lowest.", "r²SCAN can give a metal moments that are too large, or that the real one lacks, and can choose the wrong order."], "caution": "The crystal's structure or ground state is in some doubt; see the notes after the results.", "structure": {"cell": {"a": 6.746, "b": 11.601, "c": 6.708, "beta": 110.13}, "sites": [["Cs", "2a", 0, 0, 0], ["Cs", "4g", 0, 0.3317, 0], ["Rb", "4h", 0, 0.167, 0.5], ["Ir", "2d", 0, 0.5, 0.5], ["O", "4i", 0.3269, 0, 0.681], ["O", "8j", 0.1772, 0.3834, 0.6744]], "relaxed_in": "r²SCAN", "starting_structure": "a calculated one from the Alexandria database"}, "ground_state": {"method": "r²SCAN", "program": "dft", "energy_above_hull_meV_per_atom": 9, "magnetic_order": "ferromagnetic", "kind_of_order_is_decided_in_this_method": false}, "notes_on_the_results": {"notes": ["The anisotropy is not settled, since the spins' response to spin–orbit coupling could not be solved.", "The remaining notes are on the crystal's structure and ground state.", "The magnetic order is undecided, since the lowest states are too close to rank with confidence."]}, "run_times": {"this_calculation": ["r²SCAN single point with force-theorem magnetic anisotropy, stopped by an error (12 atoms, 180 k-points, spin-polarised): 93 s on 16 vCPUs (Intel Xeon)."]}}